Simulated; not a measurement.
{"formula": "RuAsTe", "space_group": "P2_1/c", "property": "point defect", "of": {"defect": "interstitial H"}, "method": {"name": "HSE06 supercell at one k-point, with the atoms held where r²SCAN left them after a search in PBEsol, and corrected for its size", "program": "VASP 6.6.1, with our DFT code for the band gap and the permittivities, and pydefect 0.10.1 for the correction", "known_error": "Hydrogen's levels were 0.09 eV from measured ones on average in eight semiconductors."}, "notes": ["Charges from +1 to −1 were calculated, in a supercell of 48 atoms whose images lie 9.5 Å apart. There, at one mean-value k-point, away from Γ, VASP relaxed 14 defect structures with PBEsol, and then, with r²SCAN, the best at each charge that the defect held. A relaxation stops, often at its first step in the second functional, once it is predicted to gain under 4 meV more in the first or 8 meV in the second, and that gain is counted. One that runs out of steps may have up to 50 meV left. The size correction (after Kumagai and Oba) uses a static permittivity of 23 to 28 by axis.", "Only its likeliest places were calculated, so a lower one may have been missed. Only the nearest neighbours are listed, so longer bonds may be left out."], "caution": "Some of these results are doubtful; see the notes after them.", "structure": {"cell": {"a": 6.396, "b": 6.327, "c": 6.439, "beta": 113.39}, "sites": [["Ru", "4e", 0.215, 0.009, 0.2056], ["As", "4e", 0.1462, 0.1436, 0.8309], ["Te", "4e", 0.344, 0.6247, 0.134]], "relaxed_in": "r²SCAN", "starting_structure": "a calculated one from the Materials Project"}, "values": {"host_band_gap_eV": 1.64, "stable_charges": [1, -1], "further_charges_may_be_stable": true, "transition_levels": [{"charges": "+1/-1", "above_valence_band_eV": 1.6, "below_conduction_band_eV": 0.04}]}, "ground_state": {"method": "r²SCAN", "program": "our DFT code", "energy_above_hull_meV_per_atom": 0, "magnetic_order": "none"}, "notes_on_the_results": {"notes": ["VASP then ran HSE06 on three of the defect's structures and on the perfect cell, with the atoms held. Those are the states that were stable in r²SCAN or might become so, and the hybrid hasn't tested any other charge. The valence-band top is the perfect cell's highest level, moved by r²SCAN's step from its k-point to the true top, and the gap of 1.6 eV is HSE06's by our DFT code. These values leave out spin–orbit coupling, which narrows the ground state's gap by 0.04 eV.", "As the Fermi level rises through the gap, the defect's charge goes from +1 to −1. (+1/−1) lies 1.60 eV above the valence-band top and 0.04 eV below the conduction-band bottom. It takes more than one electron at once, but there the charge 0 lies 0.02 eV higher by a hydrogen-like estimate, so near that a negative U isn't shown.", "Counting from the valence-band top, the study from r²SCAN's energies, in the same gap, has (+1/0) shallow, about 0.02 eV from the conduction-band bottom by a hydrogen-like model.", "At a charge of +1, it has 2 Ru at 1.73 to 1.82 Å. At a charge of −1, it has 1 As at 1.53 Å.", "In HSE06 some of the charge is in a band at a charge of 0, so that state is left out.", "These further numbers aren't settled. A state at a charge of 0 isn't counted, since some of the charge is in a band. If it is counted, then by HSE06's own states, at +1, 0 and −1, (+1/0) lies 0.13 eV below the conduction-band bottom. The energy of so spread an electron depends on the cell. At its one k-point, the perfect crystal's lowest empty level lies 0.15 eV above the conduction-band bottom, and the electron gains up to 0.14 eV by exchange with itself.", "A charge of 0 came out stable in r²SCAN, and here its energy is only an estimate, so the level that skips it may be false.", "The level (+1/−1) lies so near the conduction-band bottom that the charge −1 may not be stable.", "The remaining notes are on the crystal's structure and ground state.", "Without spin–orbit coupling, a narrow gap in r²SCAN of a compound of Sb, Te, Hg or Tl can be too wide as well as too narrow."]}, "run_times": {"this_property": ["Our DFT code, r²SCAN single point (12 atoms, 40 k-points): 11 s on 4 vCPUs (Intel Xeon 6975P-C).", "Our DFT code, HSE06 single point with band energies (12 atoms, 72 k-points, bands at 6 k-points): 6.1 min on 16 vCPUs (Intel Xeon).", "Our DFT code, r²SCAN single point with band energies (12 atoms, 80 k-points, bands at 4 k-points): 11 s on 4 vCPUs (Intel Xeon).", "Our DFT code, r²SCAN DFPT Γ-point phonons, permittivity and Born charges with their ground state (12 atoms, 96 k-points, further k-points of its own for the field's response): 6 s on one H100 GPU.", "pydefect, finite-size charge corrections, 16 runs: 2 to 3 s each on 4 vCPUs, summing to 38 s.", "Its runs, timed or not, include those on the perfect crystal, and the semilocal search for the defect's structures."]}}